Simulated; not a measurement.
{"formula": "Nb3Al2C", "space_group": "P4_132", "property": "vacancy", "of": {"defect": "Al vacancy", "charge": 0}, "method": {"name": "r²SCAN supercell, relaxed in a fixed cell", "program": "dft", "known_error": "In 25 pure metals the vacancy's energy was 0.3 eV from the measured one on average and up to 1.1 eV off; no alloy or metallic compound was checked, and of magnetic compounds only two oxides, whose O vacancies were 0.3 and 0.9 eV too high."}, "notes": ["It is in a supercell of 48 atoms that repeats every 10.0 Å.", "In the compound the chemical potential of Al is at most its element's, and wherever it is lower, the vacancy costs less by as much."], "structure": {"cell": {"a": 7.095}, "sites": [["Nb", "12d", 0.125, 0.2055, 0.4555], ["Al", "8c", 0.0707, 0.0707, 0.0707], ["C", "4a", 0.375, 0.375, 0.375]], "relaxed_in": "r²SCAN", "starting_structure": "a calculated one from the Materials Project"}, "values": {"formation_energy_with_its_atom_put_in_its_element_eV": 2.87, "the_same_with_no_atom_moved_eV": 3.27, "element_as": "fcc Al (space group Fm-3m)", "change_of_net_moment_muB": 0.0}, "ground_state": {"method": "r²SCAN", "program": "dft", "energy_above_hull_meV_per_atom": 0, "magnetic_order": "none"}, "notes_on_the_results": {"notes": ["Relaxing moves the nearest atoms: 3 Al by 0.26 Å inwards on average; 9 Nb by 0.04 Å outwards on average.", "A learned potential (PET-OMat) gave DFT its first guess, and found no other low minimum by pushing the atoms around this vacancy."]}, "run_times": {"this_property": ["The learned potential PET-OMat, relaxations of a supercell with a vacancy (47 atoms, 1 defect position): 22 s on 16 vCPUs (Intel Xeon).", "r²SCAN relaxation in a fixed cell, 2 runs (3×3×3 k-mesh): 60 s (48 atoms, 4 steps) and 76 s (47 atoms, 5 steps) on 16 vCPUs (AMD EPYC).", "r²SCAN single point, 5 runs: from 11 s (24 atoms, 432 k-points) to 90 s (47 atoms, 6×6×6 k-mesh) on 16 vCPUs (AMD EPYC), summing to 4.4 min.", "r²SCAN single point (24 atoms, 54 k-points): 6 s on 4 vCPUs (AMD EPYC).", "Together these used 1.9 vCPU-hours.", "Its runs, timed or not, include those on the perfect crystal, but not any shared ones behind its element's energy."]}}